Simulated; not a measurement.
{"title": "A matched pair for the selective deposition of Mo: MoO₂Cl₂, with no inhibitor, on Mo(110) and on ZnO", "precursor": "MoO₂Cl₂ [dichlorodioxomolybdenum]", "co-reactant": "H₂ [hydrogen]", "series": ["Selective deposition: each precursor, with no inhibitor, on two surfaces. The first is bare Mo(110), and the second is hydroxylated wurtzite ZnO(0001), with 5.6 bridging OH per nm²", "Selective deposition: MoO₂Cl₂ [dichlorodioxomolybdenum], with no inhibitor, on two surfaces. The first is bare Mo(110), and the second is each member in turn"], "method": "Plane-wave PAW DFT, on periodic slabs. Learned potentials quenched any glass and proposed the poses and paths, and r²SCAN+rVV10 refined the lowest, so it gives the structures, bond lengths and charges. The other functionals' energies are single points on those structures, with hybrids only where the slab has a gap. A lower pose or path may exist, and only a few sorts of first reaction were searched.", "known_errors": "Such calculations failed our test of whether they predict a measured selectivity. A kinetic rule, which we fixed beforehand, turned their energies into a call of growth on one surface, on the other, or with no selectivity. It was right for 22 of 50 published cases (44%), where always saying “no selectivity” is right for 25. Of the 25 selective cases it got 6 and had 3 backwards, and it called 9 of the other 25 selective. Where all the functionals agreed it was right for 19 of 38. On 24 further cases it got 11, as does that same guess. This tests the slabs, the energies and that rule together, and says nothing of any one energy's accuracy. The simpler comparisons of rates that are given here weren't tested themselves, and neither they nor the methods' agreement should be read as a forecast of whether or where a film grows. Each surface is one small, ideal patch, which is taken to stay as it is. A rate is that of the most reactive site that was found, however scarce, so a face with few such sites can seem as reactive as one with many. Steps, grain boundaries, dirt, later reactions, the precursor's decomposition in the gas and the growth of nuclei are left out, so a ratio of first steps' rates isn't a film's selectivity. This method's transition states missed our check against measurements: r²SCAN+rVV10 put 18 of 19, mostly of small molecules on silicon and metals, lower against the gas than experiments do, and was off by 0.38 eV on average (76% of their mean size, or 3.7 decades in a rate at 250 °C), and rev-vdW-DF2 by 0.30 eV (59%). A second check judged r²SCAN+rVV10's mean errors by pass marks that we fixed beforehand. Its measurements are mostly of small molecules, and its desorptions mostly of weakly bound ones, near 200 K. The 55 free-energy barriers to desorption from metals were 22% off, mostly too high, which passes, but is no better than guessing one value for all (rev-vdW-DF2 was 30% off, mostly too low, and misses). Without Au and Ag r²SCAN+rVV10's error is 32%, which would miss. The 31 on bare oxides and graphite were 18% off, which passes (rev-vdW-DF2 was 29% off, and misses). The 20 prefactors of desorption were 1.5 decades off, mostly too high, which only just passes, but is no better than guessing one value for all. The 16 free-energy barriers to a first reaction on metals were 26% off, mostly too low, which misses (rev-vdW-DF2 was 26% off, mostly too low, and misses). The 14 free-energy barriers to a layer's decomposition on metals were 51% off, mostly too high, which misses, and is no better than guessing one value for all (rev-vdW-DF2 was 50% off, and misses). The worst was four times too high, in a perfect layer that left its fragments no free site, and 3 more layers gave no value. The 10 chances that a precursor reacts at a collision were 4.2 decades off, too high in 8, which misses, and is no better than guessing one value for all (rev-vdW-DF2 was 4.0 decades off, too high in 8, and misses). About half of those references are our estimates from the dose that saturates a face, whereas the calculation is for its best site. The 12 chances that H₂ or CH₄ reacts at a collision with a metal were 1.6 decades off, too high in 12, which passes (rev-vdW-DF2 was 1.0 decades off, too high in 10, and passes). The 43 full layers' densities were 27% off, which misses. On metals the outcome was right for 42 of 43 molecules that react on heating, and 18 of 27 that leave whole, which misses. Another 5 of its slowest cases hadn't ended. No rate was checked for a precursor of Mo, Ru or Hf, on a native oxide, or for any precursor on a layer.", "definitions": "Energies are electronic ones, in eV, with no zero-point term. A binding energy, a top and a reaction energy count from the surface and the molecule apart, and are negative where they lie lower. A reaction's top is its highest saddle, or what stands in for one, and its products may lie higher still. Its barrier is that top above the whole molecule's bound state, as it's given. No barrier was searched between that state and the gas or a path's start, so the desorption barrier is taken as the binding's size. A reaction's values are those of the site where its path was followed, and its product may lie lower at another. A table of the fastest reaction's rates takes each method's own fastest at each temperature. A star marks what is bound to the surface, and ·H a molecule or ligand that has taken up a hydrogen.", "rates": {"about": "Rates are by transition-state theory, from each named method's energies on r²SCAN+rVV10's structures, with a value for each temperature. The spread is the range of the methods' logarithms. rev-vdW-DF2 and optB88-vdW are close kin, so their agreement shows little. Gases are ideal, with their translation, rigid rotation, symmetry number and spin. Calculated vibrations are r²SCAN+rVV10's harmonic ones, of the whole molecule and of the surface's light atoms that it engages. A small imaginary one counts as real, and any under 50 cm⁻¹ is raised to that. Estimated vibrations come from a rule of ours, which turns a gas's rigid motions into soft vibrations and is fitted to calculated ones, so their prefactors are only typical ones. On 919 calculated states, most of them outside that fit, it misses the free energy's thermal part by 12% on average (about 13-fold in a rate at 280 °C), and by far more with bulky ligands, so it's shifted to match a like calculated state where there is one. Every site is taken to cover 0.2 nm², to match the calculated one, to ignore its neighbours and to trap each molecule that strikes it while it's empty. Desorption follows from that by detailed balance. “At once” marks a constant over kT/h, about 10¹³ s⁻¹, where this theory fails and no spread is given. A reaction's rate is how fast an unreacted site is converted for good, if that were its only reaction. A product can fall back until its by-product leaves, or until a further step uses it up, which is assumed to take a second. Only the time that a site spends unreacted is counted, so a rate can exceed that step's. A reaction with no barrier, whose product lies below the bound molecule, is taken straight from the gas, with no wait as that molecule, so its rate is an upper limit. An H atom that splits off an arriving molecule on a metal is assumed not to return. The rate includes the wait for a molecule, so it can't exceed the collisions, and methods that all reach that limit may still differ on the barrier. Tunnelling, other conformers and a weakly bound molecule's free gliding are left out, so the spread isn't the whole error. These are single steps on an ideal face, and not rates of growth.", "celsius": [250, 400, 550], "pressures_Pa": {"precursor": 10, "co-reactant": 100}}, "surfaces": {"Mo(110)": {"is": "bare Mo(110)", "work_function_eV": {"r²SCAN+rVV10": 4.74}}, "ZnO": {"is": "hydroxylated wurtzite ZnO(0001), with 5.6 bridging OH per nm²", "note": "The slab is undoped, so the field of the crystal's spontaneous polarisation isn't screened by carriers.", "slab's_band_edges_from_the_vacuum_eV": {"r²SCAN+rVV10": {"highest_filled": -4.23, "lowest_empty": -2.67}, "HSE06-D3(BJ)": {"highest_filled": -4.99, "lowest_empty": -2.13}}}}, "precursor_on_the_clean_surfaces": {"Mo(110)": {"cell": "1.12 nm², 64 atoms before the gas, 3×3 k-points and 540 eV", "doubts": ["Some of these results are doubtful; see the notes after them."], "whole_molecule": {"held_by": "4 bonds between its Mo and the face's Mo, 4 bonds between its O and the face's Mo and 5 bonds between its Cl and the face's Mo", "shortest_distances_Å": {"its Mo to the face's Mo": 2.39, "its O to the face's Mo": 1.91, "its Cl to the face's Mo": 2.51}, "its_most_stretched_bond": "Mo–Cl, by 27%", "bader_charge_of_the_bound_molecule_e": -2.42, "binding_energy_eV": {"r²SCAN+rVV10": -5.06, "rev-vdW-DF2": -4.54, "optB88-vdW": -4.52, "spread": "0.54 eV (11%)"}, "vibrations": "calculated", "desorption": {"log10_prefactor_per_second_at_400_C": 17.6, "log10_rate_constant_per_second": {"r²SCAN+rVV10": [-30.1, -19.5, -12.7], "rev-vdW-DF2": [-25.1, -15.5, -9.5], "optB88-vdW": [-24.9, -15.4, -9.4], "spread": [5.2, 4.1, 3.3]}}}, "fastest_reaction_by_r²SCAN+rVV10_at_400_C": {"equation": "MoO₂Cl₂ → MoO₂Cl* + Cl*", "doubts": ["Some of these results are doubtful; see the notes after them."], "sort": "scission of its Mo–Cl bond", "bader_charge_of_the_gas's_atoms_at_its_end_e": -2.71, "vibrations": "calculated", "notes_on_the_results": {"doubts": ["No barrier was found on the path to its product, so its rate is an upper limit.", "Its reaction energy is that of a lower form of the product, to which no way was calculated."]}}, "other_reactions": [{"equation": "MoO₂Cl₂ → MoOCl* + O* + Cl*, in which further bonds part too", "doubts": ["Some of these results are doubtful; see the notes after them."], "r²SCAN+rVV10": {"top_eV": -5.16}, "notes_on_the_results": {"doubts": ["Another proposed path, which might be lower, came to nothing in DFT.", "One of its bonds parts where no saddle was located, so its saddle is that of another stage.", "Bonds other than its own changed too, and the energies include that."]}}], "notes_on_the_results": {"doubts": ["The bound molecule has a bond far longer than in the gas (Mo–Cl, by 27%), so it's only loosely called whole.", "The single point of the bound molecule has a force of 0.18 eV/Å, where the run that made its structure had 0.02. That run had no spin, and the single point has moments."]}}, "ZnO": {"cell": "1.08 nm², 114 atoms before the gas, 1×1 k-points and 540 eV", "doubts": ["Some of these results are doubtful; see the notes after them."], "whole_molecule": {"held_by": "1 bond between its Mo and the face's O, 1 bond between its Cl and the face's Zn and 1 bond between its O and the face's Zn", "shortest_distances_Å": {"its Mo to the face's O": 1.79, "its Cl to the face's Zn": 2.34, "its O to the face's Zn": 2.0}, "its_most_stretched_bond": "Mo–Cl, by 18%", "bader_charge_of_the_bound_molecule_e": -0.46, "binding_energy_eV": {"r²SCAN+rVV10": -3.62, "rev-vdW-DF2": -3.16, "optB88-vdW": -3.34, "HSE06-D3(BJ)": -3.88, "ωB97M-V": -3.55, "spread": "0.72 eV (20%)"}, "vibrations": "calculated", "desorption": {"log10_prefactor_per_second_at_400_C": 18.0, "log10_rate_constant_per_second": {"r²SCAN+rVV10": [-15.4, -8.0, -3.2], "rev-vdW-DF2": [-11.0, -4.5, -0.4], "optB88-vdW": [-12.7, -5.8, -1.5], "HSE06-D3(BJ)": [-17.9, -9.9, -4.8], "ωB97M-V": [-14.8, -7.5, -2.8], "spread": [6.9, 5.4, 4.4]}}}, "fastest_reaction_by_r²SCAN+rVV10_at_400_C": {"equation": "MoO₂Cl₂ → MoO₂Cl* + Cl*", "doubts": ["Some of these results are doubtful; see the notes after them."], "sort": "scission of its Mo–Cl bond", "lengths_at_its_top_Å": {"Mo–Cl, parting": 3.15, "Mo–O, forming": 1.77, "Cl–Zn, forming": 3.3}, "bader_charge_of_the_gas's_atoms_at_its_end_e": -0.48, "barrier_eV": {"r²SCAN+rVV10": 0.2, "rev-vdW-DF2": 0.21, "optB88-vdW": 0.21, "HSE06-D3(BJ)": 0.22, "ωB97M-V": 0.21, "spread": "0.02 eV (10%)"}, "top_eV": {"r²SCAN+rVV10": -3.42, "rev-vdW-DF2": -2.95, "optB88-vdW": -3.13, "HSE06-D3(BJ)": -3.66, "ωB97M-V": -3.34, "spread": "0.71 eV (21%)"}, "vibrations": "calculated", "log10_prefactor_per_second_at_400_C": 12.7, "notes_on_the_results": {"doubts": ["By r²SCAN+rVV10 at 400 °C its product mostly falls back, so its rate rests on the assumed further step, and would be higher if that is quicker.", "Another proposed path, which might be lower, came to nothing in DFT."]}}, "notes_on_the_results": {"doubts": ["The face has rearranged under the bound molecule, in that 5 of its Zn–O and 1 of its O–H bonds parted. The binding includes that, and no barrier to it was searched for."]}}}, "co_reactant_on_the_clean_surface": {"Mo(110)": {"cell": "1.12 nm², 64 atoms before the gas, 3×3 k-points and 510 eV", "whole_molecule": {"held_by": "2 bonds between its H and the face's Mo", "shortest_distances_Å": {"its H to the face's Mo": 1.88}, "its_most_stretched_bond": "H–H, by 17%", "bader_charge_of_the_bound_molecule_e": -0.17, "binding_energy_eV": {"r²SCAN+rVV10": -0.5, "rev-vdW-DF2": -0.4, "optB88-vdW": -0.35, "spread": "0.15 eV (30%)"}, "vibrations": "calculated", "desorption": {"log10_prefactor_per_second_at_400_C": 14.4, "log10_rate_constant_per_second": {"r²SCAN+rVV10": [10.2, 11.2, 11.7], "rev-vdW-DF2": [11.1, 11.9, 12.3], "optB88-vdW": [11.6, 12.3, 12.6], "spread": [1.4, 1.1, 0.9]}}}, "fastest_reaction_by_r²SCAN+rVV10_at_400_C": {"equation": "H₂ → H* + H*", "doubts": ["Some of these results are doubtful; see the notes after them."], "sort": "scission of its H–H bond", "lengths_at_its_top_Å": {"H–H, parting": 1.06}, "bader_charge_of_the_gas's_atoms_at_its_end_e": -0.98, "barrier_eV": {"r²SCAN+rVV10": 0.05, "rev-vdW-DF2": 0.07, "optB88-vdW": 0.08, "spread": "0.03 eV"}, "top_eV": {"r²SCAN+rVV10": -0.45, "rev-vdW-DF2": -0.34, "optB88-vdW": -0.27, "spread": "0.18 eV (40%)"}, "reaction_energy_eV": {"r²SCAN+rVV10": -1.62, "rev-vdW-DF2": -1.41, "optB88-vdW": -1.33, "spread": "0.29 eV (18%)"}, "vibrations": "calculated", "log10_prefactor_per_second_at_400_C": 13.0, "notes_on_the_results": {"doubts": ["By r²SCAN+rVV10 at 400 °C its H could return within a second, so its rate holds only if that H is carried off."]}}, "log10_rate_of_the_fastest_reaction_per_site_per_second": {"r²SCAN+rVV10": [6.2, 6.2, 6.1], "rev-vdW-DF2": [6.2, 6.1, 6.0], "optB88-vdW": [6.2, 6.0, 5.9], "spread": [0.0, 0.2, 0.2]}}}, "comparison": {"about": "These are calculated steps on ideal slabs, and no forecast of whether or where a film grows, even where the methods agree. A rule that we built on such steps called 22 of 50 published cases of selective deposition rightly (44%), where always saying “no selectivity” gets 25. What follows comes from the same states as the rates above. The precursor's uptake is how often an empty site gains it for at least a second. Where the bound molecule stays that long, every collision is assumed to count, less any that a calculated saddle before that state turns back. Otherwise it's the collisions times the chance of its likeliest reaction that leaves its central atom there. It has a range where a product can fall back or carry that atom off, or where the whole molecule, if it ignored its neighbours, would fill most sites but leaves within a second, as the further step that uses that state up takes a second or no time. Where r²SCAN+rVV10 has a by-product leave within that second, its calculated exit is the further step, and gives no range.", "log10_of_the_precursor's_uptake_on_Mo(110)_over_that_on_ZnO": {"r²SCAN+rVV10": [0.0, 0.0, 0.0], "rev-vdW-DF2": [0.0, 0.0, 0.0], "optB88-vdW": [0.0, 0.0, 0.0], "spread": [0.0, 0.0, 0.0]}, "at_400_C": "By r²SCAN+rVV10, on Mo(110) the precursor binds by 5.1 eV and stays, and is assumed to be taken up at every collision, which is an upper limit, as any barrier on its way in is left out. On Mo(110) its bound state already has a bond far longer than in the gas, and so is partly reacted. On ZnO the precursor binds by 3.6 eV and stays, and is assumed to be taken up at every collision, which is an upper limit, as any barrier on its way in is left out. On ZnO the face has to rearrange to reach its bound state. Its calculated uptake is within tenfold on the two by all 3 methods. It's over 1 s⁻¹ on both by all 3 methods."}, "run_times": {"about": "Measured hours of all the calculations that this pair draws on, most of which other records share. A card is a GPU.", "programs": ["dft", "dft", "PET-MAD-S 1.6.0", "simple-dftd3 1.7"], "r²SCAN+rVV10": {"core_hours": 244.49}, "rev-vdW-DF2": {"core_hours": 15.71}, "optB88-vdW": {"core_hours": 16.83}, "HSE06-D3(BJ)": {"core_hours": 6.57}, "ωB97M-V": {"core_hours": 15.53}, "searches, and other runs": {"core_hours": 141.05, "card_hours": 0.15}}}